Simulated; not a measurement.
{"formula": "HfMnCu4", "space_group": "F-43m", "property": "relaxed structure and formation energy", "method": {"name": "r²SCAN", "program": "dft", "known_error": "On magnetic metals in our tests, it missed measured formation enthalpies by 0.08 eV per atom and volumes by 2% on average. Its competing phases and elements may have used any of our builds. Put on one zero, their energies agreed within 0.13 meV per atom in nine of ten, but about one magnetic run in fifty ended in another state."}, "notes": ["A learned potential took the relaxation's first steps, and DFT finished it. No distortion of lower symmetry was looked for, except any that an order of spins or orbitals brings, so the crystal may be unstable against one.", "The values with spin–orbit coupling rest on a further run, with no atom moved and the spins started along c. All the others leave it out.", "The hull is built from a list of measured and predicted phases of these elements, in the same method. Most of those were relaxed by a learned potential and then loosely by DFT, which in a few left the potential's cell as it was.", "In our tests the cohesive energies of 22 transition metals missed by 0.4 eV per atom on average, and a compound carries its elements' errors in proportion.", "The states at the Fermi level are averaged over about 0.1 eV.", "The formation energy is relative to hcp Hf, antiferromagnetic δ-Mn (lower in r²SCAN than its usual form) and fcc Cu.", "Our list of phases has no other structure of this formula, so none was compared.", "r²SCAN can give a metal moments that are too large, or that the real one lacks, and can choose the wrong order."], "caution": "Some of these results are doubtful; see the notes after them.", "values": {"formation_energy_eV_per_atom": -0.127, "energy_above_hull_meV_per_atom": 29, "cohesive_energy_eV_per_atom": 4.32, "band_gap_eV": 0.0, "states_at_fermi_level_per_eV_per_atom": 0.64, "unenhanced_sommerfeld_coefficient_mJ_per_K2_per_mol_of_atoms": 1.51, "density_g_per_cm3": 9.89, "volume_Å3_per_atom": 13.64, "magnetic_order": "ferromagnetic", "kind_of_order_is_decided_in_this_method": false, "net_moment_μB_per_formula_unit": 4.01, "formation_energy_with_spin_orbit_eV_per_atom": -0.127, "band_gap_with_spin_orbit_eV": 0.0, "states_at_fermi_level_with_spin_orbit_per_eV_per_atom": 0.62, "dimensions_of_bonding": 3, "is_polar": false, "nearest_neighbours_Å": {"Cu–Cu": 2.43, "Hf–Cu": 2.86, "Mn–Cu": 2.86}, "neighbours": {"Hf": "12 Cu at 2.86 Å and 4 Mn at 2.98 Å", "Mn": "12 Cu at 2.86 Å and 4 Hf at 2.98 Å", "Cu": "6 Cu (3 at 2.43 and 3 at 2.45 Å), 3 Mn at 2.86 Å and 3 Hf at 2.86 Å [icosahedron]"}, "lowest_mixture_of_other_formulas": [{"formula": "Hf2Cu7", "space_group": "C2/m", "share_of_atoms": 0.75, "formation_energy_eV_per_atom": -0.168, "structure_is_by_analogy": true}, {"formula": "Mn2Cu", "space_group": "I4/mmm", "share_of_atoms": 0.25, "formation_energy_eV_per_atom": -0.118, "structure_is_from": "our own calculations"}], "energy_above_that_mixture_meV_per_atom": 29}, "structure": {"cell": {"a": 6.893}, "sites": [["Hf", "4a", 0, 0, 0], ["Mn", "4c", 0.25, 0.25, 0.25], ["Cu", "16e", 0.6245, 0.6245, 0.6245]], "relaxed_in": "r²SCAN", "before_relaxation": {"source": "a calculated one from the Alexandria database", "space_group": "F-43m", "cell": {"a": 6.94}, "sites": [["Hf", "4a", 0, 0, 0], ["Mn", "4c", 0.25, 0.25, 0.25], ["Cu", "16e", 0.6246, 0.6246, 0.6246]]}}, "notes_on_the_results": {"notes": ["The magnetic order is undecided, since the lowest states are too close to rank with confidence."]}, "run_times": {"relaxation_and_ground_state": ["The learned potential PET-OMat, first guess at the structure, which DFT may not use (6 atoms): 9 s on 4 vCPUs (Intel Xeon).", "r²SCAN single point, 5 runs (spin-polarised): from 10 s (6 atoms, 5×5×5 k-mesh) to 54 s (12 atoms, 256 k-points, light settings) on 4 vCPUs (Intel Xeon), summing to 2.6 min.", "r²SCAN single point, 3 runs (spin-polarised): from 36 s (12 atoms, 500 k-points) to 2.0 min (24 atoms, 128 k-points, light settings) on 16 vCPUs (Intel Xeon), summing to 3.3 min.", "r²SCAN relaxation (6 atoms, 8×8×8 k-mesh, spin-polarised, 5 steps): 28 s on 4 vCPUs (Intel Xeon).", "r²SCAN relaxation, 2 runs (12 atoms, spin-polarised, 4 steps): 24 s (256 k-points) and 37 s (500 k-points) on 16 vCPUs (Intel Xeon).", "r²SCAN single point with band energies (6 atoms, 10×10×10 k-mesh, bands at 108 k-points, spin-polarised): 43 s on 4 vCPUs (Intel Xeon).", "r²SCAN single point with density of states (6 atoms, 6×6×6 k-mesh, 12×12×12 k-mesh for the density of states, spin-polarised): 27 s on 4 vCPUs (Intel Xeon).", "r²SCAN+SOC single point with density of states (6 atoms, 6×6×6 k-mesh, 12×12×12 k-mesh for the density of states): 32 s on 16 vCPUs (Intel Xeon).", "Together these used 96 vCPU-minutes."]}}